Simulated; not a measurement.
{"formula": "Ba2Sn7", "space_group": "R-3m", "property": "Bader charges", "method": {"name": "r²SCAN, with Bader's analysis of the density", "program": "our DFT code", "known_error": "In our tests on over 100 crystals, our DFT code's and VASP's mean charges of an element differed by 0.01 e in the median, and by about 0.3 e at most, in perchlorates, where our DFT code's match a calculation with all the electrons."}, "notes": ["Sites are numbered by element in the order of the structure's list, and are given only where an element's atoms differ by 0.05 e or more.", "A Bader charge is not an oxidation state: in a salt it's usually smaller, and in an alloy it also counts how the atoms share the space.", "Our own script averages the atoms' charges, and gives any maximum of the density on a bond between two like atoms of a non-metal or metalloid to those atoms.", "Electrons between the atoms, as in an electride, count as an atom's unless the density has a maximum there.", "The values leave out spin–orbit coupling.", "The remaining notes are on the crystal's structure and ground state.", "r²SCAN puts grey tin, the reference for Sn, about 0.1 eV per atom too far below white tin, the metal (against the real difference in Mehl et al., arXiv:2010.07168). So a metal's formation energy can be about 0.1 eV too high for each Sn atom, as our fit to measured intermetallics also finds, with a wide scatter. That changes its energy above the hull only where elemental Sn is a competing phase."], "values": {"mean_charges_e": {"Ba": 1.24, "Sn": -0.35}, "charges_of_unlike_sites_e": {"Ba1": 1.19, "Ba2": 1.28, "Sn1": -0.63, "Sn2": -0.21, "Sn3": -0.29, "Sn4": -0.26, "Sn5": -0.42}, "mean_basin_volumes_Å3": {"Ba": 30.8, "Sn": 32.3}}, "structure": {"cell": {"a": 6.481, "c": 47.476}, "sites": [["Ba", "6c", 0, 0, 0.3502], ["Ba", "6c", 0, 0, 0.4463], ["Sn", "3a", 0, 0, 0], ["Sn", "6c", 0, 0, 0.1107], ["Sn", "6c", 0, 0, 0.2219], ["Sn", "9d", 0.5, 0, 0.5], ["Sn", "18h", 0.1654, 0.8346, 0.9434]], "relaxed_in": "r²SCAN", "starting_structure": "a calculated one from the Alexandria database"}, "ground_state": {"method": "r²SCAN", "program": "our DFT code", "energy_above_hull_meV_per_atom": 178, "magnetic_order": "none"}, "run_times": {"this_property": ["Our DFT code, r²SCAN single point with Bader charges (18 atoms, 200 k-points): 26 s on 16 vCPUs (Intel Xeon)."]}}